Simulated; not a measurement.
{"formula": "Sn3Bi4", "space_group": "P-43m", "property": "Mössbauer parameters", "of": {"nucleus": "119Sn"}, "method": {"name": "r²SCAN+rVV10", "program": "dft", "known_error": "In our tests its isomer shifts missed 27 measured ones by 0.12 mm/s on average, and its splittings were typically a quarter off, and too large for tin(II)."}, "notes": ["The parameters are for atoms at rest. Velocities are for the γ ray of 23.87 keV. The splitting has the sign of eQVzz, for the excited level's tabulated quadrupole moment Q of −132 mb (Stone, IAEA, INDC(NDS)-0833, 2021).", "The isomer shift is against CaSnO₃ or SnO₂, from the density at the nucleus by a straight line that is fitted to the measured shifts of 27 sites. How well it ranks similar crystals hasn't been tested.", "Spin–orbit coupling is left out, which can move the gradients at and beside Sn and Bi. In our tests it moved some heavy elements' by next to nothing, and Bi's in Bi₂Se₃ by over half.", "The remaining notes are on the crystal's structure and ground state.", "Without spin–orbit coupling, the gap in r²SCAN+rVV10 of a compound of Pb, Bi or Po can be far wider than the real one, as it is in PbTe and Bi₂Te₃.", "With spin–orbit coupling a gap in r²SCAN+rVV10 is usually too narrow, so it needn't be nearer the real one than the gap without."], "structure": {"cell": {"a": 6.38}, "sites": [["Sn", "3c", 0, 0.5, 0.5], ["Bi", "4e", 0.2114, 0.2114, 0.2114]], "relaxed_in": "r²SCAN+rVV10", "starting_structure": "a guess, made by putting other elements into another crystal's structure, and relaxing or resizing it with learned potentials"}, "values": {"sites": {"Sn": {"isomer_shift_mm_per_s": 2.14, "quadrupole_splitting_mm_per_s": -0.17, "Vzz_1e21_V_per_m2": 2.1, "asymmetry": 0, "Vzz_axis": "along ⟨100⟩"}}}, "ground_state": {"method": "r²SCAN+rVV10", "program": "dft", "energy_above_hull_meV_per_atom": 71, "magnetic_order": "none"}, "notes_on_the_results": {"notes": ["By Löwdin's projections, Sn's valence shell holds 1.47 s and 2.49 p electrons, of which the p orbital along the axis of Vzz holds 0.84 electrons, and the two across it 0.83 each on average. These counts move charge from anions to cations, so they compare only between sites with like neighbours, and to about 0.03 electron. In our tests an imbalance of under 0.2 electron followed the gradient poorly. In a few test crystals an s electron was worth about +3.6 mm/s of shift, and a p electron −0.4.", "The remaining notes are on the crystal's structure and ground state.", "Spin–orbit coupling takes the ground state's density of states at the Fermi level from 0.00 to 0.10 per eV per atom."]}, "run_times": {"this_property": ["r²SCAN+rVV10 single point with electric field gradients (7 atoms, 128 k-points): 14 s on 4 vCPUs (Intel Xeon).", "r²SCAN+rVV10 single point (7 atoms, 128 k-points): 8 s on 4 vCPUs (AMD EPYC).", "Together these used 88 vCPU-seconds."]}}